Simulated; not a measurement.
{"formula": "C24H16Cl4I2N4O4Ru2", "space_group": "P-1", "property": "relaxed structure and formation energy", "method": {"name": "r²SCAN+rVV10", "program": "dft", "known_error": "On molecular and organic crystals with hydrogen in our tests, none with a Hubbard U, it put 14 formation energies 0.1 eV per atom below their measured enthalpies, and made volumes 5% too small, on average. Its competing phases and elements may have used any of our builds. Put on one zero, their energies agreed within 0.13 meV per atom in nine of ten, but about one magnetic run in fifty ended in another state."}, "notes": ["The values with spin–orbit coupling rest on a further run, with no atom moved. All the others leave it out.", "The hull is built from a list of measured and predicted phases of these elements, in the same method. Most of those were relaxed by a learned potential and then loosely by DFT, which in a few left the potential's cell as it was.", "In our tests the cohesive energies of 22 transition metals missed by 0.4 eV per atom on average, and a compound carries its elements' errors in proportion.", "The formation energy leaves out zero-point energy, which matters with so much hydrogen.", "The cohesive energy is relative to free atoms, and not to free molecules.", "An organic compound can lie far above the hull and still keep, since its bonds change only over high barriers.", "The groups are judged by their atoms' distances, and leave out bonds to metals.", "A label such as N1 counts that element's sites, in the structure's order.", "Our list of phases has no other structure of this formula, so none was compared.", "In a crystal of molecules, the gap in r²SCAN+rVV10 was typically 35 to 45% narrower than by G₀W₀ in our tests."], "structure": {"cell": {"a": 6.629, "b": 9.339, "c": 12.88, "alpha": 71.04, "beta": 80.44, "gamma": 84.08}, "sites": [["N", "2i", 0.0863, 0.2748, 0.1627], ["N", "2i", 0.4081, 0.2022, 0.2701], ["H", "2i", 0.0816, 0.6087, 0.2102], ["H", "2i", 0.1269, 0.7912, 0.9114], ["H", "2i", 0.2288, 0.3447, 0.8826], ["H", "2i", 0.2445, 0.806, 0.5664], ["H", "2i", 0.337, 0.5521, 0.9421], ["H", "2i", 0.3366, 0.5563, 0.2862], ["H", "2i", 0.3787, 0.9624, 0.6582], ["H", "2i", 0.3842, 0.5365, 0.5988], ["Ru", "2i", 0.2757, 0.0717, 0.1942], ["C", "2i", 0.0338, 0.5223, 0.1819], ["C", "2i", 0.0837, 0.7007, 0.8854], ["C", "2i", 0.1298, 0.9645, 0.1343], ["C", "2i", 0.1453, 0.3842, 0.1973], ["C", "2i", 0.1409, 0.452, 0.8689], ["C", "2i", 0.2014, 0.5659, 0.9025], ["C", "2i", 0.3245, 0.3445, 0.2559], ["C", "2i", 0.3653, 0.7589, 0.6168], ["C", "2i", 0.4009, 0.4417, 0.3003], ["C", "2i", 0.4411, 0.8478, 0.6676], ["C", "2i", 0.4437, 0.6108, 0.6347], ["C", "2i", 0.458, 0.9029, 0.2294], ["O", "2i", 0.0308, 0.8936, 0.1067], ["O", "2i", 0.43, 0.2005, 0.7465], ["I", "2i", 0.0085, 0.656, 0.4542], ["Cl", "2i", 0.0578, 0.991, 0.3679], ["Cl", "2i", 0.4913, 0.1941, 0.0251]], "relaxed_in": "r²SCAN+rVV10", "before_relaxation": {"source": "a measured one from the Crystallography Open Database", "space_group": "P-1", "cell": {"a": 6.662, "b": 9.464, "c": 13.081, "alpha": 70.44, "beta": 80.95, "gamma": 83.31}, "sites": [["N", "2i", 0.0872, 0.2738, 0.1649], ["N", "2i", 0.4099, 0.2003, 0.272], ["H", "2i", 0.0718, 0.5939, 0.2072], ["H", "2i", 0.1226, 0.7764, 0.9078], ["H", "2i", 0.2218, 0.3599, 0.8815], ["H", "2i", 0.255, 0.8006, 0.5725], ["H", "2i", 0.3206, 0.5503, 0.9376], ["H", "2i", 0.34, 0.537, 0.2892], ["H", "2i", 0.375, 0.9478, 0.6578], ["H", "2i", 0.3925, 0.552, 0.6028], ["Ru", "2i", 0.2797, 0.0736, 0.1971], ["C", "2i", 0.0302, 0.5192, 0.1828], ["C", "2i", 0.0827, 0.7, 0.8845], ["C", "2i", 0.1374, 0.9672, 0.1353], ["C", "2i", 0.1431, 0.3821, 0.199], ["C", "2i", 0.1439, 0.4534, 0.8692], ["C", "2i", 0.2015, 0.5654, 0.9027], ["C", "2i", 0.3237, 0.3414, 0.2583], ["C", "2i", 0.3609, 0.7614, 0.6173], ["C", "2i", 0.3976, 0.4369, 0.3024], ["C", "2i", 0.4354, 0.849, 0.667], ["C", "2i", 0.4436, 0.6155, 0.6342], ["C", "2i", 0.4664, 0.9036, 0.2315], ["O", "2i", 0.0456, 0.898, 0.1059], ["O", "2i", 0.4226, 0.199, 0.7471], ["I", "2i", 0.0102, 0.6521, 0.4551], ["Cl", "2i", 0.0665, 0.9878, 0.3675], ["Cl", "2i", 0.4908, 0.1928, 0.0306]]}}, "values": {"formation_energy_eV_per_atom": -0.248, "energy_above_hull_meV_per_atom": 210, "cohesive_energy_eV_per_atom": 5.15, "band_gap_eV": 2.29, "gap_is_direct": false, "least_direct_gap_eV": 2.3, "density_g_per_cm3": 2.29, "volume_Å3_per_atom": 13.26, "magnetic_order": "none", "formation_energy_with_spin_orbit_eV_per_atom": -0.247, "band_gap_with_spin_orbit_eV": 2.22, "least_direct_gap_with_spin_orbit_eV": 2.24, "covalent_groups_of_non_metals_per_formula_unit": {"C10H8N2": 2, "CO": 4, "I2": 1}, "dimensions_of_bonding": 0, "is_polar": false, "nearest_neighbours_Å": {"H–C": 1.08, "C–O": 1.15, "N–C": 1.34, "Ru–C": 1.86, "Ru–Cl": 2.39, "I–I": 2.77}, "neighbours": {"N1 and N2": "2 C at 1.34 to 1.35 Å (119° apart) and 1 Ru at 2.12 to 2.13 Å", "H1, H2, H3, H4, H5, H6, H7 and H8": "1 C at 1.08 Å", "Ru": "2 C at 1.86 and 1.87 Å (88° apart), 2 N at 2.12 and 2.13 Å and 2 Cl at 2.39 and 2.40 Å [RuC₂N₂Cl₂ octahedron, angles 77 to 98°]", "C1, C5, C6, C8, C9 and C11": "1 H at 1.08 Å and 2 C at 1.38 to 1.39 Å (C–C–C 119 to 120°)", "C2 and C10": "1 H at 1.08 Å, 1 N at 1.34 Å and 1 C at 1.38 to 1.39 Å (N–C–C 122°)", "C3 and C12": "1 O at 1.15 Å and 1 Ru at 1.86 to 1.87 Å (O–C–Ru 174 to 178°)", "C4 and C7": "1 N at 1.35 Å and 2 C at 1.39 to 1.46 Å", "O1 and O2": "1 C at 1.15 Å", "I": "1 I at 2.77 Å and 1 Cl at 2.99 Å (I–I–Cl 175°)", "Cl1": "1 Ru at 2.39 Å and 1 I at 2.99 Å (Ru–Cl–I 114°)", "Cl2": "1 Ru at 2.40 Å"}, "lowest_mixture_of_other_formulas": [{"formula": "NH4Cl", "space_group": "P-43m", "share_of_atoms": 0.429, "formation_energy_eV_per_atom": -0.706, "structure_is_from": "the Materials Project"}, {"formula": "C", "share_of_atoms": 0.393}, {"formula": "CO2", "space_group": "Pa-3", "share_of_atoms": 0.107, "formation_energy_eV_per_atom": -1.384, "structure_is_from": "the Materials Project"}, {"formula": "RuI3", "space_group": "R-3", "share_of_atoms": 0.048, "formation_energy_eV_per_atom": -0.144, "structure_is_from": "Alexandria"}, {"formula": "Ru", "share_of_atoms": 0.024}], "energy_above_that_mixture_meV_per_atom": 210}, "measured": ["Measured at 101 K: a = 6.662 Å, b = 9.464 Å, c = 13.081 Å, α = 70.44°, β = 80.95° and γ = 83.31° (Ding et al., CrystEngComm, 2016; COD 7224177). The relaxed volume is 3.0% smaller. In the measured cell, the relaxed fractional coordinates put every atom but H within 0.11 Å of its measured place, and every H within 0.19 Å. A measured place of H is often rough, above all where it was found with X-rays, which hardly see H and put it too near the atom that it is bonded to."], "notes_on_the_results": {"notes": ["DFT reaches this structure both by itself and after a learned potential has taken the relaxation's first steps. No distortion of lower symmetry was looked for, except any that an order of spins or orbitals brings, so the crystal may be unstable against one.", "The strongest bonds, judged by their lengths, form separate RuC₁₂O₂N₂H₈Cl₂ and I₂ groups, and the shortest contact between those is H–O at 2.57 Å. That joins two of one kind of part, and not parts of different kinds. Between atoms other than H it is O–O at 2.89 Å.", "The formation energy is relative to N₂ molecules, H₂ molecules, hcp Ru, graphite, O₂ molecules, solid I₂ and Cl₂ molecules.", "No moments survive from a start with parallel spins.", "The band gap is indirect, from Γ to the zone-boundary point k = (0.5, 0.5, 0). The least direct gap lies at the zone-boundary point k = (0.5, 0.5, 0). Here k is in the reciprocal axes of the conventional cell."]}, "run_times": {"relaxation_and_ground_state": ["The learned potential PET-MAD, first guess at the structure, which DFT may not use (56 atoms): 24 s on 4 vCPUs (Intel Xeon).", "r²SCAN+rVV10 single point, 3 runs (56 atoms): from 9 s (12 k-points) to 37 s (18 k-points, spin-polarised) on 16 vCPUs, summing to 63 s.", "r²SCAN+rVV10 relaxation, 3 runs (56 atoms): from 19 s (60 k-points, 2 steps) to 41 s (18 k-points, 12 steps) on 16 vCPUs (AMD EPYC), summing to 89 s.", "r²SCAN+rVV10 single point with band energies, 2 runs (56 atoms, 18 k-points): 26 s (bands at 86 k-points) and 44 s (bands at 52 k-points) on 16 vCPUs (AMD EPYC).", "r²SCAN+rVV10+SOC single point with band energies (56 atoms, 12 k-points, bands at 13 k-points): 31 s on 16 vCPUs (AMD EPYC).", "Together these used 69 vCPU-minutes."]}}